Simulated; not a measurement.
{"formula": "AcCoIrO6", "space_group": "P312", "property": "Mössbauer parameters", "of": {"nucleus": "193Ir"}, "method": {"name": "r²SCAN", "program": "dft", "known_error": "These runs use the DFT code's usual PAW data, as the ground state did."}, "notes": ["The hyperfine field rests on the calculated magnetic order, leaves out its orbital and dipolar parts, which can be as large, and isn't given as a value. It has hardly been tested at this nucleus, and may be several times off.", "Spin–orbit coupling is left out, which can move the gradients at and beside Ir. In our tests it moved some heavy elements' by next to nothing, and Bi's in Bi₂Se₃ by over half.", "The gradients are those of the magnetic state, whose order, uneven filling of the orbitals or slight distortion can give a site a gradient or an asymmetry that the structure's symmetry forbids.", "The gradient at Ir depends on how its open d shell is filled, which spin–orbit coupling, left out here, can change. In our tests on four salts of Fe with nearly degenerate d orbitals, the splittings were mostly 1.6 to 3 times too large.", "The remaining notes are on the crystal's structure and ground state.", "The magnetic orders were compared without spin–orbit coupling, which is strong on Ir, and can change which is lowest.", "r²SCAN+U can choose the wrong magnetic order, or give one to a crystal that really has none."], "caution": "The crystal's structure or ground state is in some doubt; see the notes after the results.", "structure": {"cell": {"a": 5.078, "c": 5.385}, "sites": [["Co", "1a", 0, 0, 0], ["Ac", "1d", "1/3", "2/3", 0.5], ["Ir", "1e", "2/3", "1/3", 0], ["O", "6l", 0.3295, 0.0401, 0.8027]], "relaxed_in": "r²SCAN+U (U = 2.3 eV on Co)", "starting_structure": "a calculated one from the Alexandria database"}, "values": {"sites": {"Ir": {"isomer_shift_mm_per_s": 0.64, "quadrupole_splitting_mm_per_s": 1.64, "Vzz_1e21_V_per_m2": 10.6, "asymmetry": 0, "Vzz_axis": "along c", "contact_hyperfine_field_T": null}}}, "ground_state": {"method": "r²SCAN+U", "program": "dft", "energy_above_hull_meV_per_atom": 1, "magnetic_order": "antiferromagnetic"}, "notes_on_the_results": {"notes": ["The parameters are for atoms at rest. Velocities are for the γ ray of 73 keV. They are calculated without the U, on the structure and in the magnetic order that r²SCAN+U gave. The splitting has the sign of eQVzz, for the ground level's tabulated quadrupole moment Q of +751 mb (Stone, IAEA, INDC(NDS)-0833, 2021).", "At Ir the calculation gives a contact hyperfine field of size 77.1 T.", "By Löwdin's projections in the DFT code, Ir's d orbitals hold 6.62 electrons, and dxy + dx²−y² − (dxz + dyz)/2 − dz² is +0.03, with z along the axis of Vzz. These counts move charge from anions to cations, so they compare only between sites with like neighbours, and to about 0.03 electron. A positive imbalance makes Vzz more positive, but uneven p orbitals, which aren't counted, often outweigh it.", "The isomer shift is against Ir metal, from the density at the nucleus by a straight line that is fitted to the measured shifts of 7 sites. So few sites make the known error itself unsure, and five of them are complex ions, which we calculated in salts of our own choice.", "The remaining notes are on the crystal's structure and ground state.", "The crystal has moments on Ir, which has no U, and in our tests on such compounds the gap in r²SCAN+U was typically a third of HSE06's."]}, "run_times": {"this_property": ["r²SCAN single point with electric field gradients (18 atoms, 256 k-points, spin-polarised): 43 s on 4 vCPUs (Intel Xeon).", "r²SCAN single point (18 atoms, 48 k-points, spin-polarised): 38 s on 4 vCPUs (Intel Xeon).", "r²SCAN single point, 2 runs (18 atoms, 256 k-points, spin-polarised): 46 to 64 s each on 16 vCPUs (Intel Xeon).", "Together these used 35 vCPU-minutes."]}}